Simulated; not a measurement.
{"formula": "Si2BP", "space_group": "I-42d", "property": "Seebeck coefficient against doping and temperature", "of": {"carriers": "electrons"}, "method": {"name": "Boltzmann equation at a constant relaxation time, on HSE06's bands with spin–orbit coupling, as our own script fitted them to its levels and r²SCAN's", "program": "The DFT code and BoltzTraP2 26.3.1", "known_error": "In our tests on 16 doped crystals with gaps under 1 eV in r²SCAN, it missed 66 measured coefficients by 20 μV/K in the median, and nine in ten by under 70."}, "notes": ["BoltzTraP2 interpolated the bands from 343 k-points that symmetry leaves distinct, and misses further points near the edges by about 2 meV.", "Each mass is that of one parabolic band with as many electrons and the same conductivity or Seebeck coefficient. Those are of the electrons alone, and count the undoped crystal's own among them.", "The values without an axis are for grains of all orientations side by side.", "While one sign of carrier conducts, the coefficient depends on how the relaxation time changes with energy, and not on its length. The second set of values has scattering in proportion to the density of states, which in doped crystals missed measurements by more, nearly always falling short, and sometimes had the wrong sign.", "The highest power factor is sought among the dopings of 10¹⁷ to 10²¹ per cm³ that give the coefficient the carriers' own sign, and leave the Fermi level within 0.5 eV of the gap.", "Doping only moves the Fermi level in the static crystal's bands, which is crude at 10²¹ per cm³. Phonon drag and polarons are left out, and whether the crystal can be so doped or so heated isn't calculated."], "caution": "Some of these results are doubtful; see the notes after them.", "values": {"net_doping_per_cm3": [1e+18, 1e+19, 1e+20, 1e+21], "seebeck_coefficient_microvolt_per_K": {"300 K": [-443, -254, -105, -26], "600 K": [-552, -356, -175, -52], "900 K": [-527, -412, -223, -78]}, "seebeck_coefficient_with_scattering_by_density_of_states_microvolt_per_K": {"300 K": [-363, -177, -59, -14], "600 K": [-475, -282, -119, -28], "900 K": [-494, -345, -166, -44]}, "seebeck_coefficient_by_axis_microvolt_per_K": {"a": {"300 K": [-439, -250, -104, -25], "600 K": [-549, -353, -173, -50], "900 K": [-542, -409, -221, -75]}, "c": {"300 K": [-505, -307, -117, -35], "600 K": [-580, -382, -189, -67], "900 K": [-408, -433, -242, -97]}}, "conductivity_over_relaxation_time_1e18_per_ohm_m_s": {"300 K": [0.089, 0.88, 8.1, 60], "600 K": [0.081, 0.8, 7.6, 60], "900 K": [0.084, 0.74, 7.2, 59]}, "conductivity_over_relaxation_time_by_axis_1e18_per_ohm_m_s": {"a": {"300 K": [0.13, 1.2, 11, 79], "600 K": [0.11, 1.1, 10, 78], "900 K": [0.11, 1.0, 9.7, 77]}, "c": {"300 K": [0.016, 0.18, 2.3, 23], "600 K": [0.021, 0.21, 2.2, 23], "900 K": [0.027, 0.22, 2.2, 23]}}, "undoped_seebeck_coefficient_microvolt_per_K": {"600 K": -48, "900 K": -13}, "undoped_seebeck_coefficient_with_scattering_by_density_of_states_microvolt_per_K": {"600 K": -258, "900 K": -185}, "undoped_seebeck_coefficient_by_axis_microvolt_per_K": {"a": {"600 K": -180, "900 K": -108}, "c": {"600 K": 526, "900 K": 379}}, "undoped_conductivity_over_relaxation_time_1e18_per_ohm_m_s": {"600 K": 0.0009, "900 K": 0.037}, "undoped_conductivity_over_relaxation_time_by_axis_1e18_per_ohm_m_s": {"a": {"600 K": 0.0011, "900 K": 0.045}, "c": {"600 K": 0.0005, "900 K": 0.022}}, "undoped_carriers_of_each_sign_per_cm3": {"600 K": 5900000000000000.0, "900 K": 2.6e+17}, "fermi_level_above_the_conduction_band_bottom_eV": {"300 K": [-0.06, 0.0, 0.1, 0.4], "600 K": [-0.19, -0.07, 0.08, 0.39], "900 K": [-0.34, -0.17, 0.03, 0.38]}, "conductivity_mass_in_electron_masses": {"300 K": [0.32, 0.32, 0.35, 0.47], "600 K": [0.35, 0.35, 0.37, 0.47], "900 K": [0.38, 0.38, 0.39, 0.48]}, "seebeck_mass_in_electron_masses": {"300 K": [0.68, 0.7, 0.82, 0.87], "600 K": [0.79, 0.79, 0.83, 0.88], "900 K": [0.82, 0.82, 0.84, 0.9]}, "highest_power_factor_over_relaxation_time_1e10_W_per_m_K2_s": {"300 K": 9.0, "600 K": 24, "900 K": 42}, "doping_at_that_power_factor_per_cm3": {"300 K": 8e+19, "600 K": 2e+20, "900 K": 3e+20}, "seebeck_coefficient_at_that_power_factor_microvolt_per_K": {"300 K": -115, "600 K": -141, "900 K": -145}, "gap_of_these_bands_eV": 0.93}, "structure": {"cell": {"a": 4.966, "c": 9.861}, "sites": [["Si", "8d", 0.2011, 0.25, 0.125], ["B", "4a", 0, 0, 0], ["P", "4b", 0, 0, 0.5]], "relaxed_in": "r²SCAN", "starting_structure": "a calculated one from the Alexandria database"}, "ground_state": {"method": "r²SCAN", "program": "dft", "energy_above_hull_meV_per_atom": 38, "magnetic_order": "none"}, "notes_on_the_results": {"notes": ["The bands are r²SCAN's, corrected by a fit to HSE06's own levels at 60 k-points. Near the edges the fit misses a point that is left out of it by about 1 meV, on average.", "The bands have a gap of 0.93 eV, against a gap of 0.54 eV in r²SCAN with spin–orbit coupling.", "Within 0.3 eV of their bottom, the conduction bands have minima at Γ (one valley), at a point near k = (0, 0, 0.93) (2 valleys, 0.04 eV higher) and at the zone-boundary point k = (0, 0, 1) (one valley, 0.07 eV higher). Here k is in the reciprocal axes of the conventional cell. Valleys with a barrier of under 15 meV between them count as one.", "The undoped crystal's own electrons and holes change the coefficient by 10 μV/K or more up to 10¹⁸ per cm³ at 900 K, and the second set's often at heavier doping and lower temperature too. Those values hang on the gap, and on giving electrons and holes the same relaxation time.", "The undoped values hang on the gap, and the coefficient above all on the assumption that electrons and holes have the same relaxation time. At 600 K they hold only for a perfect crystal, since a real one's defects can outnumber so few carriers. At 300 K the gap is too wide for the sums to give them.", "The remaining notes are on the crystal's structure and ground state.", "At its size, the gap in r²SCAN is typically 20 to 40% too narrow, by our tests, and can be under half the real one."]}, "run_times": {"this_property": ["r²SCAN+SOC single point with band energies, 4 runs (8 atoms, 147 k-points): from 5 s (bands at 19 k-points) to 16 s (bands at 178 k-points) on 16 vCPUs (AMD EPYC), summing to 44 s.", "r²SCAN+SOC single point with band energies (8 atoms, 147 k-points, bands at 12 k-points): 11 s on 4 vCPUs (AMD EPYC).", "Gaussian-process model of a hybrid's correction to the bands, 3 runs: 1 to 2 s each on 4 vCPUs (AMD EPYC), summing to 5 s.", "HSE06+SOC single point with band energies, 2 runs (8 atoms, 75 k-points, light settings): 48 s (bands at 28 k-points) and 59 s (bands at 20 k-points) on 16 vCPUs (AMD EPYC).", "BoltzTraP2, band interpolation and Boltzmann transport (8 atoms, 16 bands, 343 irreducible k-points): 31 s on 4 vCPUs (AMD EPYC).", "BoltzTraP2, band interpolation and search for valleys (8 atoms, 16 bands, 343 irreducible k-points): 24 s on 4 vCPUs (AMD EPYC).", "Together these used 45 vCPU-minutes."]}}